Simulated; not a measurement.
{"series": "the dangling bonds of one stack, in a stack of HfO₂/SiO₂ on Si₀.₅Ge₀.₅(001)", "what_changes": "its site", "about": "These values are gathered from the members' own records, and the series may have further members that aren't given here. A pair of members is compared in the methods that have both. The methods disagree on it if two put it in opposite orders, each by more than any stated margin, and it's otherwise too close to tell if one is within that margin. Signs are counted likewise. A percentage is null where the mean size is within the margin. Agreement between methods doesn't show that they're right.", "quantities": [{"quantity": "the level +1/0, in eV over the valence edge of Si₀.₅Ge₀.₅", "methods_and_checks": ["Plane-wave PAW DFT, with waves that fade out about a cutoff of 510 eV and end at 561, the one k-point (¼, ¼, ¼) and 0.01 eV of Gaussian smearing. The meta-GGA r²SCAN and the screened hybrid HSE06 each relaxed all the atoms, at a fixed lattice. Each cell is a periodic stack of 200 to 350 atoms or so, and a charge's images are corrected for in a model of layered dielectrics. Each charge has the lowest form that a search found near that site with the charge kept at the defect. Where a level lies outside the stack's gap, one of its charges is only metastable, and may lie several eV over a form that gives its carrier to the bands. A layer's band edges are calculated apart, in the same functional on a k-mesh, and lined up by the potential at its inner atoms. They are the bulk material's, and lack a thin layer's confinement, though a monolayer's are those of the lone sheet. A crystal's have r²SCAN's shift from spin–orbit coupling, which nothing else has, and a glass's lie in the tails of its bands. Against 10 measured levels of dangling bonds at Si and SiC under SiO₂, HSE06 was 0.58 eV off on average (28% of the gap). That failed our check, as it did no better between like cases than predicting no change. On Si its +1/0 levels were on average 0.31 eV too low (28%), and its 0/−1 levels 0.13 eV too high (12%). On SiC those of a C adatom over a second-layer C, which may not be the measured centre, were 2.01 eV too high (62%). Against 46 measured levels of main-group defects in bulk crystals, placed in the middle of such stacks' channels, HSE06 gave a value for 43, and was 0.13 eV off on average (7% of the gap). That missed our marks, but beat predicting no change between like cases. Against 24 measured levels of transition metals placed likewise, HSE06 was 0.18 eV off on average (13% of the gap). That passed our check. Against 9 measured levels in insulators, which are less surely assigned, HSE06 gave a value for 7, and was 0.54 eV off on average (8% of the insulator's calculated gap), mostly too low. That missed our marks, but beat predicting no change between like cases. Against 36 measured valence offsets at insulators, HSE06 was 0.73 eV off on average (36% of their size), mostly too low. That missed our marks, but beat predicting no change between like cases. HSE06's isotropic hyperfine couplings were a median of 22% from 9 measured ones. That missed our marks, but beat predicting no change between like cases."], "members": [{"member": "a dangling bond on Si, backed by one Ge, one O and one Si, 0.4 Å into the Si₀.₅Ge₀.₅ from interface 4, the lower (001) face of Si₀.₅Ge₀.₅ under SiO₂ (at H114)", "HSE06": -0.17, "HISS": -0.09, "TASK": -0.56, "r²SCAN": -0.39}, {"member": "a dangling bond on Si, backed by one Ge, one O and one Si, 0.6 Å into the Si₀.₅Ge₀.₅ from interface 1, the upper (001) face of Si₀.₅Ge₀.₅ under SiO₂ (at H102)", "HSE06": -0.01, "HISS": 0.05, "TASK": -0.22, "r²SCAN": -0.26}, {"member": "a dangling bond on Si, backed by two Si and one Ge, 0.6 Å into the Si₀.₅Ge₀.₅ from interface 1, the upper (001) face of Si₀.₅Ge₀.₅ under SiO₂ (at H104)"}, {"member": "a dangling bond on Si, backed by two Si and one Ge, 0.6 Å into the Si₀.₅Ge₀.₅ from interface 4, the lower (001) face of Si₀.₅Ge₀.₅ under SiO₂ (at H116)", "HSE06": -0.37}]}, {"quantity": "the level 0/−1, in eV over the valence edge of Si₀.₅Ge₀.₅", "methods_and_checks": ["Plane-wave PAW DFT, with waves that fade out about a cutoff of 510 eV and end at 561, the one k-point (¼, ¼, ¼) and 0.01 eV of Gaussian smearing. The meta-GGA r²SCAN and the screened hybrid HSE06 each relaxed all the atoms, at a fixed lattice. Each cell is a periodic stack of 200 to 350 atoms or so, and a charge's images are corrected for in a model of layered dielectrics. Each charge has the lowest form that a search found near that site with the charge kept at the defect. Where a level lies outside the stack's gap, one of its charges is only metastable, and may lie several eV over a form that gives its carrier to the bands. A layer's band edges are calculated apart, in the same functional on a k-mesh, and lined up by the potential at its inner atoms. They are the bulk material's, and lack a thin layer's confinement, though a monolayer's are those of the lone sheet. A crystal's have r²SCAN's shift from spin–orbit coupling, which nothing else has, and a glass's lie in the tails of its bands. Against 10 measured levels of dangling bonds at Si and SiC under SiO₂, HSE06 was 0.58 eV off on average (28% of the gap). That failed our check, as it did no better between like cases than predicting no change. On Si its +1/0 levels were on average 0.31 eV too low (28%), and its 0/−1 levels 0.13 eV too high (12%). On SiC those of a C adatom over a second-layer C, which may not be the measured centre, were 2.01 eV too high (62%). Against 46 measured levels of main-group defects in bulk crystals, placed in the middle of such stacks' channels, HSE06 gave a value for 43, and was 0.13 eV off on average (7% of the gap). That missed our marks, but beat predicting no change between like cases. Against 24 measured levels of transition metals placed likewise, HSE06 was 0.18 eV off on average (13% of the gap). That passed our check. Against 9 measured levels in insulators, which are less surely assigned, HSE06 gave a value for 7, and was 0.54 eV off on average (8% of the insulator's calculated gap), mostly too low. That missed our marks, but beat predicting no change between like cases. Against 36 measured valence offsets at insulators, HSE06 was 0.73 eV off on average (36% of their size), mostly too low. That missed our marks, but beat predicting no change between like cases. HSE06's isotropic hyperfine couplings were a median of 22% from 9 measured ones. That missed our marks, but beat predicting no change between like cases."], "members": [{"member": "a dangling bond on Si, backed by one Ge, one O and one Si, 0.4 Å into the Si₀.₅Ge₀.₅ from interface 4, the lower (001) face of Si₀.₅Ge₀.₅ under SiO₂ (at H114)", "HSE06": 0.51, "HISS": 0.84, "TASK": 0.29, "r²SCAN": 0.31}, {"member": "a dangling bond on Si, backed by one Ge, one O and one Si, 0.6 Å into the Si₀.₅Ge₀.₅ from interface 1, the upper (001) face of Si₀.₅Ge₀.₅ under SiO₂ (at H102)", "HSE06": 0.83, "HISS": 1.13, "TASK": 0.8, "r²SCAN": 0.6}, {"member": "a dangling bond on Si, backed by two Si and one Ge, 0.6 Å into the Si₀.₅Ge₀.₅ from interface 1, the upper (001) face of Si₀.₅Ge₀.₅ under SiO₂ (at H104)", "HSE06": 0.3, "HISS": 0.61, "TASK": 0.07, "r²SCAN": 0.1}, {"member": "a dangling bond on Si, backed by two Si and one Ge, 0.6 Å into the Si₀.₅Ge₀.₅ from interface 4, the lower (001) face of Si₀.₅Ge₀.₅ under SiO₂ (at H116)", "HSE06": 0.29, "HISS": 0.59, "TASK": 0.22, "r²SCAN": 0.09}], "agreement": {"margin": 0.05, "HISS against HSE06": {"on_each_member's_sign": {"agree": 4, "disagree": 0}, "on_each_pair's_order": {"agree": 5, "disagree": 0, "too_close_to_tell": 1}, "mean_difference": 0.31, "mean_absolute_difference_as_percent_of_the_mean_size": 64.2, "mean_absolute_difference_in_changes_between_members_as_percent_of_their_mean_size": 5.5}, "TASK against HSE06": {"on_each_member's_sign": {"agree": 4, "disagree": 0}, "on_each_pair's_order": {"agree": 5, "disagree": 0, "too_close_to_tell": 1}, "mean_difference": -0.137, "mean_absolute_difference_as_percent_of_the_mean_size": 28.5, "mean_absolute_difference_in_changes_between_members_as_percent_of_their_mean_size": 41.0}, "r²SCAN against HSE06": {"on_each_member's_sign": {"agree": 4, "disagree": 0}, "on_each_pair's_order": {"agree": 5, "disagree": 0, "too_close_to_tell": 1}, "mean_difference": -0.207, "mean_absolute_difference_as_percent_of_the_mean_size": 43.0, "mean_absolute_difference_in_changes_between_members_as_percent_of_their_mean_size": 4.9}}}, {"quantity": "the formation energy of charge +1, in eV, from the site with its H, with atoms exchanged with their elements and the Fermi level at the valence edge of Si₀.₅Ge₀.₅", "methods_and_checks": ["Plane-wave PAW DFT, with waves that fade out about a cutoff of 510 eV and end at 561, the one k-point (¼, ¼, ¼) and 0.01 eV of Gaussian smearing. The meta-GGA r²SCAN and the screened hybrid HSE06 each relaxed all the atoms, at a fixed lattice. Each cell is a periodic stack of 200 to 350 atoms or so, and a charge's images are corrected for in a model of layered dielectrics. Each charge has the lowest form that a search found near that site with the charge kept at the defect. Where a level lies outside the stack's gap, one of its charges is only metastable, and may lie several eV over a form that gives its carrier to the bands. A layer's band edges are calculated apart, in the same functional on a k-mesh, and lined up by the potential at its inner atoms. They are the bulk material's, and lack a thin layer's confinement, though a monolayer's are those of the lone sheet. A crystal's have r²SCAN's shift from spin–orbit coupling, which nothing else has, and a glass's lie in the tails of its bands. Against 10 measured levels of dangling bonds at Si and SiC under SiO₂, HSE06 was 0.58 eV off on average (28% of the gap). That failed our check, as it did no better between like cases than predicting no change. On Si its +1/0 levels were on average 0.31 eV too low (28%), and its 0/−1 levels 0.13 eV too high (12%). On SiC those of a C adatom over a second-layer C, which may not be the measured centre, were 2.01 eV too high (62%). Against 46 measured levels of main-group defects in bulk crystals, placed in the middle of such stacks' channels, HSE06 gave a value for 43, and was 0.13 eV off on average (7% of the gap). That missed our marks, but beat predicting no change between like cases. Against 24 measured levels of transition metals placed likewise, HSE06 was 0.18 eV off on average (13% of the gap). That passed our check. Against 9 measured levels in insulators, which are less surely assigned, HSE06 gave a value for 7, and was 0.54 eV off on average (8% of the insulator's calculated gap), mostly too low. That missed our marks, but beat predicting no change between like cases. Against 36 measured valence offsets at insulators, HSE06 was 0.73 eV off on average (36% of their size), mostly too low. That missed our marks, but beat predicting no change between like cases. HSE06's isotropic hyperfine couplings were a median of 22% from 9 measured ones. That missed our marks, but beat predicting no change between like cases."], "members": [{"member": "a dangling bond on Si, backed by one Ge, one O and one Si, 0.4 Å into the Si₀.₅Ge₀.₅ from interface 4, the lower (001) face of Si₀.₅Ge₀.₅ under SiO₂ (at H114)", "HSE06": 1.54, "HISS": 1.53, "r²SCAN": 1.71}, {"member": "a dangling bond on Si, backed by one Ge, one O and one Si, 0.6 Å into the Si₀.₅Ge₀.₅ from interface 1, the upper (001) face of Si₀.₅Ge₀.₅ under SiO₂ (at H102)", "HSE06": 1.26, "HISS": 1.29, "r²SCAN": 1.48}, {"member": "a dangling bond on Si, backed by two Si and one Ge, 0.6 Å into the Si₀.₅Ge₀.₅ from interface 1, the upper (001) face of Si₀.₅Ge₀.₅ under SiO₂ (at H104)", "HSE06": 1.4, "HISS": 1.47, "r²SCAN": 1.49}, {"member": "a dangling bond on Si, backed by two Si and one Ge, 0.6 Å into the Si₀.₅Ge₀.₅ from interface 4, the lower (001) face of Si₀.₅Ge₀.₅ under SiO₂ (at H116)", "HSE06": 1.4, "HISS": 1.48}], "agreement": {"margin": 0.05, "all methods": {"on_each_member's_sign": {"agree": 4, "disagree": 0}, "on_each_pair's_order": {"agree": 3, "disagree": 0, "too_close_to_tell": 3}}, "HISS against HSE06": {"on_each_member's_sign": {"agree": 4, "disagree": 0}, "on_each_pair's_order": {"agree": 4, "disagree": 0, "too_close_to_tell": 2}, "mean_difference": 0.0425, "mean_absolute_difference_as_percent_of_the_mean_size": 3.4, "mean_absolute_difference_in_changes_between_members_as_percent_of_their_mean_size": 36.9}, "r²SCAN against HSE06": {"on_each_member's_sign": {"agree": 3, "disagree": 0}, "on_each_pair's_order": {"agree": 2, "disagree": 0, "too_close_to_tell": 1}, "mean_difference": 0.16, "mean_absolute_difference_as_percent_of_the_mean_size": 11.4, "mean_absolute_difference_in_changes_between_members_as_percent_of_their_mean_size": 46.4}}}, {"quantity": "the formation energy of charge 0, in eV, from the site with its H, with atoms exchanged with their elements", "methods_and_checks": ["Plane-wave PAW DFT, with waves that fade out about a cutoff of 510 eV and end at 561, the one k-point (¼, ¼, ¼) and 0.01 eV of Gaussian smearing. The meta-GGA r²SCAN and the screened hybrid HSE06 each relaxed all the atoms, at a fixed lattice. Each cell is a periodic stack of 200 to 350 atoms or so, and a charge's images are corrected for in a model of layered dielectrics. Each charge has the lowest form that a search found near that site with the charge kept at the defect. Where a level lies outside the stack's gap, one of its charges is only metastable, and may lie several eV over a form that gives its carrier to the bands. A layer's band edges are calculated apart, in the same functional on a k-mesh, and lined up by the potential at its inner atoms. They are the bulk material's, and lack a thin layer's confinement, though a monolayer's are those of the lone sheet. A crystal's have r²SCAN's shift from spin–orbit coupling, which nothing else has, and a glass's lie in the tails of its bands. Against 10 measured levels of dangling bonds at Si and SiC under SiO₂, HSE06 was 0.58 eV off on average (28% of the gap). That failed our check, as it did no better between like cases than predicting no change. On Si its +1/0 levels were on average 0.31 eV too low (28%), and its 0/−1 levels 0.13 eV too high (12%). On SiC those of a C adatom over a second-layer C, which may not be the measured centre, were 2.01 eV too high (62%). Against 46 measured levels of main-group defects in bulk crystals, placed in the middle of such stacks' channels, HSE06 gave a value for 43, and was 0.13 eV off on average (7% of the gap). That missed our marks, but beat predicting no change between like cases. Against 24 measured levels of transition metals placed likewise, HSE06 was 0.18 eV off on average (13% of the gap). That passed our check. Against 9 measured levels in insulators, which are less surely assigned, HSE06 gave a value for 7, and was 0.54 eV off on average (8% of the insulator's calculated gap), mostly too low. That missed our marks, but beat predicting no change between like cases. Against 36 measured valence offsets at insulators, HSE06 was 0.73 eV off on average (36% of their size), mostly too low. That missed our marks, but beat predicting no change between like cases. HSE06's isotropic hyperfine couplings were a median of 22% from 9 measured ones. That missed our marks, but beat predicting no change between like cases."], "members": [{"member": "a dangling bond on Si, backed by one Ge, one O and one Si, 0.4 Å into the Si₀.₅Ge₀.₅ from interface 4, the lower (001) face of Si₀.₅Ge₀.₅ under SiO₂ (at H114)", "HSE06": 1.37, "HISS": 1.45, "r²SCAN": 1.32}, {"member": "a dangling bond on Si, backed by one Ge, one O and one Si, 0.6 Å into the Si₀.₅Ge₀.₅ from interface 1, the upper (001) face of Si₀.₅Ge₀.₅ under SiO₂ (at H102)", "HSE06": 1.25, "HISS": 1.34, "r²SCAN": 1.22}, {"member": "a dangling bond on Si, backed by two Si and one Ge, 0.6 Å into the Si₀.₅Ge₀.₅ from interface 1, the upper (001) face of Si₀.₅Ge₀.₅ under SiO₂ (at H104)", "HSE06": 1.19, "HISS": 1.25, "r²SCAN": 1.13}, {"member": "a dangling bond on Si, backed by two Si and one Ge, 0.6 Å into the Si₀.₅Ge₀.₅ from interface 4, the lower (001) face of Si₀.₅Ge₀.₅ under SiO₂ (at H116)", "HSE06": 1.03, "HISS": 1.12, "r²SCAN": 0.99}], "agreement": {"margin": 0.05, "all methods": {"on_each_member's_sign": {"agree": 4, "disagree": 0}, "on_each_pair's_order": {"agree": 6, "disagree": 0}}, "HISS against HSE06": {"on_each_member's_sign": {"agree": 4, "disagree": 0}, "on_each_pair's_order": {"agree": 6, "disagree": 0}, "mean_difference": 0.08, "mean_absolute_difference_as_percent_of_the_mean_size": 6.6, "mean_absolute_difference_in_changes_between_members_as_percent_of_their_mean_size": 9.3}, "r²SCAN against HSE06": {"on_each_member's_sign": {"agree": 4, "disagree": 0}, "on_each_pair's_order": {"agree": 6, "disagree": 0}, "mean_difference": -0.045, "mean_absolute_difference_as_percent_of_the_mean_size": 3.7, "mean_absolute_difference_in_changes_between_members_as_percent_of_their_mean_size": 9.3}}}, {"quantity": "the formation energy of charge −1, in eV, from the site with its H, with atoms exchanged with their elements and the Fermi level at the valence edge of Si₀.₅Ge₀.₅", "methods_and_checks": ["Plane-wave PAW DFT, with waves that fade out about a cutoff of 510 eV and end at 561, the one k-point (¼, ¼, ¼) and 0.01 eV of Gaussian smearing. The meta-GGA r²SCAN and the screened hybrid HSE06 each relaxed all the atoms, at a fixed lattice. Each cell is a periodic stack of 200 to 350 atoms or so, and a charge's images are corrected for in a model of layered dielectrics. Each charge has the lowest form that a search found near that site with the charge kept at the defect. Where a level lies outside the stack's gap, one of its charges is only metastable, and may lie several eV over a form that gives its carrier to the bands. A layer's band edges are calculated apart, in the same functional on a k-mesh, and lined up by the potential at its inner atoms. They are the bulk material's, and lack a thin layer's confinement, though a monolayer's are those of the lone sheet. A crystal's have r²SCAN's shift from spin–orbit coupling, which nothing else has, and a glass's lie in the tails of its bands. Against 10 measured levels of dangling bonds at Si and SiC under SiO₂, HSE06 was 0.58 eV off on average (28% of the gap). That failed our check, as it did no better between like cases than predicting no change. On Si its +1/0 levels were on average 0.31 eV too low (28%), and its 0/−1 levels 0.13 eV too high (12%). On SiC those of a C adatom over a second-layer C, which may not be the measured centre, were 2.01 eV too high (62%). Against 46 measured levels of main-group defects in bulk crystals, placed in the middle of such stacks' channels, HSE06 gave a value for 43, and was 0.13 eV off on average (7% of the gap). That missed our marks, but beat predicting no change between like cases. Against 24 measured levels of transition metals placed likewise, HSE06 was 0.18 eV off on average (13% of the gap). That passed our check. Against 9 measured levels in insulators, which are less surely assigned, HSE06 gave a value for 7, and was 0.54 eV off on average (8% of the insulator's calculated gap), mostly too low. That missed our marks, but beat predicting no change between like cases. Against 36 measured valence offsets at insulators, HSE06 was 0.73 eV off on average (36% of their size), mostly too low. That missed our marks, but beat predicting no change between like cases. HSE06's isotropic hyperfine couplings were a median of 22% from 9 measured ones. That missed our marks, but beat predicting no change between like cases."], "members": [{"member": "a dangling bond on Si, backed by one Ge, one O and one Si, 0.4 Å into the Si₀.₅Ge₀.₅ from interface 4, the lower (001) face of Si₀.₅Ge₀.₅ under SiO₂ (at H114)", "HSE06": 1.88, "HISS": 2.29, "r²SCAN": 1.62}, {"member": "a dangling bond on Si, backed by one Ge, one O and one Si, 0.6 Å into the Si₀.₅Ge₀.₅ from interface 1, the upper (001) face of Si₀.₅Ge₀.₅ under SiO₂ (at H102)", "HSE06": 2.08, "HISS": 2.47, "r²SCAN": 1.81}, {"member": "a dangling bond on Si, backed by two Si and one Ge, 0.6 Å into the Si₀.₅Ge₀.₅ from interface 1, the upper (001) face of Si₀.₅Ge₀.₅ under SiO₂ (at H104)", "HSE06": 1.49, "HISS": 1.87, "r²SCAN": 1.23}, {"member": "a dangling bond on Si, backed by two Si and one Ge, 0.6 Å into the Si₀.₅Ge₀.₅ from interface 4, the lower (001) face of Si₀.₅Ge₀.₅ under SiO₂ (at H116)", "HSE06": 1.32, "HISS": 1.71, "r²SCAN": 1.07}], "agreement": {"margin": 0.05, "all methods": {"on_each_member's_sign": {"agree": 4, "disagree": 0}, "on_each_pair's_order": {"agree": 6, "disagree": 0}}, "HISS against HSE06": {"on_each_member's_sign": {"agree": 4, "disagree": 0}, "on_each_pair's_order": {"agree": 6, "disagree": 0}, "mean_difference": 0.393, "mean_absolute_difference_as_percent_of_the_mean_size": 23.2, "mean_absolute_difference_in_changes_between_members_as_percent_of_their_mean_size": 3.4}, "r²SCAN against HSE06": {"on_each_member's_sign": {"agree": 4, "disagree": 0}, "on_each_pair's_order": {"agree": 6, "disagree": 0}, "mean_difference": -0.26, "mean_absolute_difference_as_percent_of_the_mean_size": 15.4, "mean_absolute_difference_in_changes_between_members_as_percent_of_their_mean_size": 2.2}}}]}